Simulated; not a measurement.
{"formula": "Gd2Co7", "space_group": "R-3m", "property": "magnetic ground state among collinear orders", "method": {"name": "r²SCAN", "program": "dft", "known_error": "On metals of V to Ni other than oxides and halides in our tests, it told rightly whether a magnet has a net moment or is an antiferromagnet in 82 of 96, made strong magnets' net moments 14% too large on average, and gave moments to 13 of 22 that have no magnetic order. Its competing phases and elements may have used any of our builds. Put on one zero, their energies agreed within 0.13 meV per atom in nine of ten, but about one magnetic run in fifty ended in another state."}, "notes": ["The moments are spins alone, and a site's is that within a sphere whose radius is about 0.4 of its atom's shortest bond.", "A label such as Gd1 counts that element's sites, in the structure's order.", "The polarisation is averaged over about 0.1 eV.", "Moments that are too large can reverse the polarisation's sign, as they do in iron.", "r²SCAN puts the magnetic metals Cr, Fe and Co too low in energy beside many of their compounds, so one that has been made can seem unstable, most of all where that element is among its competing phases.", "In our tests r²SCAN made most magnetic metals' net moments too large, a few by over half. A weak moment can be several times too large, and even a large one may not be real."], "caution": "Some of these results are doubtful; see the notes after them.", "values": {"magnetic_order": "ferrimagnetic", "kind_of_order_is_decided_in_this_method": true, "net_moment_μB_per_formula_unit": 4.29, "magnetisation_T": 0.38, "site_moments_μB": {"Gd1": 7.38, "Gd2": 7.3, "Co1": -1.63, "Co2": -1.88, "Co3": -1.87, "Co4": -1.85, "Co5": -1.71}, "list_of_orders": [{"order": "the ground state's order (spins opposed in none of the Co2–Co4 pairs at 2.35 Å, none of the Gd1–Gd1 pairs at 3.13 Å, none of the Gd1–Gd2 pairs at 3.51 Å and all of the Co2–Gd2 pairs at 2.90 Å)", "energy_meV_per_magnetic_atom": -82}, {"order": "spins opposed in none of the Co2–Co4 pairs at 2.35 Å, none of the Gd1–Gd1 pairs at 3.13 Å, half of the Gd1–Gd2 pairs at 3.51 Å and half of the Co2–Gd2 pairs at 2.90 Å", "energy_meV_per_magnetic_atom": -61}, {"order": "spins opposed in none of the Co2–Co4 pairs at 2.35 Å, all of the Gd1–Gd1 pairs at 3.13 Å, half of the Gd1–Gd2 pairs at 3.51 Å and all of the Co2–Gd2 pairs at 2.90 Å", "energy_meV_per_magnetic_atom": -58}, {"order": "parallel spins", "energy_meV_per_magnetic_atom": 0}, {"order": "spins opposed in all of the Co2–Co4 pairs at 2.35 Å, none of the Gd1–Gd1 pairs at 3.13 Å, none of the Gd1–Gd2 pairs at 3.51 Å and all of the Co2–Gd2 pairs at 2.90 Å", "energy_meV_per_magnetic_atom": 19.0}]}, "measured": ["Measured on Gd2Co7 (phase not stated): saturation moment per atom 0.267 μB (4.2 K, crystalline compound).", "Measured on Gd2Co7 (phase not stated): saturation moment per atom 0.267 μB."], "structure": {"cell": {"a": 5.038, "c": 35.711}, "sites": [["Gd", "6c", 0, 0, 0.3505], ["Gd", "6c", 0, 0, 0.4482], ["Co", "3a", 0, 0, 0], ["Co", "6c", 0, 0, 0.115], ["Co", "6c", 0, 0, 0.2236], ["Co", "9d", 0.5, 0, 0.5], ["Co", "18h", 0.1729, 0.8271, 0.7253]], "relaxed_in": "r²SCAN", "starting_structure": "a measured one from the Crystallography Open Database"}, "ground_state": {"method": "r²SCAN", "program": "dft", "energy_above_hull_meV_per_atom": 2}, "notes_on_the_results": {"notes": ["By their coarse meshes of k-points, the list's energies can be several meV off.", "Learned potentials relaxed some other structures of this formula and put them higher, and DFT didn't calculate them, so one may still be lower.", "Spins are parallel out to 2.61 Å, and opposed in all of the Co2–Gd2 pairs at 2.91 Å and in all of the Co3–Gd2 pairs at 2.91 Å.", "This is the lowest state found from 85 collinear starts. The list's distances and energies, per Gd or Co atom, are from rougher runs with fewer k-points, on the structure relaxed from parallel spins. With the two compared states relaxed and with the full k-points, this state lies 81 meV per Gd or Co atom below parallel spins. The list leaves out further states, from −43 up."]}}